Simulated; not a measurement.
{"formula": "NaLuS2", "space_group": "R-3m", "property": "relaxed structure and ground state", "method": {"name": "PBE0", "program": "dft", "in_general": "The crystal is relaxed with density functional theory in a plane-wave PAW code, using PBE0, a hybrid functional with a quarter of exact exchange, with spin. DFT starts from a learned potential's guess (PET-MAD or PET-OMat) where that lies near the starting structure, and from the starting structure too where the guess goes far. A few collinear magnetic orders are tried wherever a moment survives, and the relaxation keeps the starting symmetry unless such an order lowers it. All this is at 0 K, for perfectly ordered crystals, without zero-point energy, spin–orbit coupling, a Hubbard U or long-range dispersion forces. Here r²SCAN relaxes each crystal first and searches its magnetic orders. PBE0 then relaxes it again on a coarser k-mesh, and its energy is corrected to the usual mesh by the change that r²SCAN shows between the two. In HSE06, where we tested it, that leaves an error of about 2 meV per atom in an insulator, and up to 20 in a metal. Where both functionals give a crystal no moments and a gap of over 0.15 eV, and r²SCAN shows that the coarser mesh displaces its structure, that is corrected in the same way.", "caveats": ["Here k is in the reciprocal axes of the conventional cell. PBE0 is meant for wide gaps. In our tests, those that it put under 5 eV were 0.5 eV too wide on average, though ZnO's and AgCl's were a little too narrow."]}, "structure": {"cell": {"a": 3.898, "c": 19.891}, "sites": [["Na", "3a", 0, 0, 0], ["Lu", "3b", 0, 0, 0.5], ["S", "6c", 0, 0, 0.2413]], "relaxed_in": "PBE0", "starting_structure": "a measured one from the Crystallography Open Database", "before_relaxation": {"space_group": "R-3m", "cell": {"a": 3.891, "c": 19.85}, "sites": [["Na", "3a", 0, 0, 0], ["Lu", "3b", 0, 0, 0.5], ["S", "6c", 0, 0, 0.2415]]}}, "values": {"volume_Å3_per_atom": 21.81, "density_g_per_cm3": 4.99, "formation_energy_eV_per_atom": -2.026, "band_gap_eV": 4.0, "least_direct_gap_eV": 5.07, "magnetic_order": "none"}, "measured": ["Measured at 300 K: a = 3.891 Å and c = 19.850 Å (Fábry et al., Acta Crystallographica C, 2014; COD 2019541). The relaxed volume is 0.6% larger. In the measured cell, the relaxed fractional coordinates put every atom within 0.01 Å of its measured place."], "notes_on_the_results": {"notes": ["Relaxed NaLuS₂: space group R-3m, 4 atoms in the primitive cell, 21.81 Å³ per atom, 4.99 g/cm³", "Neighbours: Na has 6 S at 2.90 Å [NaS₆ octahedron, angles 84 to 96°]. Lu has 6 S at 2.70 Å [LuS₆ octahedron]. S has 3 Lu at 2.70 Å and 3 Na at 2.90 Å. The shortest Na–Na distance is 3.90 Å and Lu–Lu 3.90 Å.", "Formation energy: −2.026 eV per atom, from bcc Na (space group Im-3m), hcp Lu (space group P6_3/mmc, ferromagnetic in the lowest state that our search found in PBE0, unlike the real metal) and orthorhombic S₈ (space group Fddd).", "Magnetism: no moments.", "r²SCAN had relaxed the crystal to 21.60 Å³ per atom.", "Band gap (PBE0): 4.00 eV, indirect, from Γ to the zone-boundary point k = (0, 0.5, 1). The least direct gap is 5.07 eV, at the zone-boundary point k = (0, 0.5, 1). On this structure r²SCAN's gap is 2.70 eV, and its least direct gap is 3.68 eV. Here k is in the reciprocal axes of the conventional cell. PBE0 is meant for wide gaps. In our tests, those that it put under 5 eV were 0.5 eV too wide on average, though ZnO's and AgCl's were a little too narrow."]}, "run_times": {"this_calculation": ["r²SCAN single point, 4 runs (4 atoms): from 4 s to 6 s (both of those: 500 k-points) on 4 vCPUs, summing to 19 s.", "r²SCAN relaxation (4 atoms, 108 k-points, 5 steps): 5 s on 4 vCPUs (Intel Xeon 6975P-C).", "PBE0 relaxation (4 atoms, 64 k-points, 4 steps): 11 s on 16 vCPUs (AMD EPYC).", "r²SCAN single point with band energies, 2 runs (4 atoms, 108 k-points): 2 s (bands at 8 k-points) and 4 s (bands at 88 k-points) on 4 vCPUs (AMD EPYC).", "PBE0 single point (4 atoms, 108 k-points): 5 s on 16 vCPUs (AMD EPYC).", "Together these used 6.3 vCPU-minutes."]}}